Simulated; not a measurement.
{"formula": "PdCu4Ge", "space_group": "C2/m", "property": "electric field gradients and quadrupole couplings", "method": {"name": "r²SCAN", "program": "our DFT code", "known_error": "In our tests on 74 crystals, 83 quadrupole couplings of various elements lay typically 10% from the measured ones, and within 25% four times in five, though small ones can be far off."}, "notes": ["The gradients are for atoms at rest. Vzz is the tensor's principal value of largest size. A coupling is the size of eQVzz/h, for the isotope's tabulated quadrupole moment Q (Stone, IAEA, INDC(NDS)-0833, 2021). A site's number counts its element's sites in the structure's order.", "The gradient at Pd is what is left of large parts that cancel. In our repeats of gradients over 0.3 × 10²¹ V/m² that passed our other checks, our DFT code's and VASP's sizes differed by over a quarter at 3 of 36 sites of Pd and 12 of 55 of Pt."], "caution": "Some of these results are doubtful; see the notes after them.", "structure": {"cell": {"a": 8.368, "b": 3.814, "c": 5.107, "beta": 111.31}, "sites": [["Pd", "2a", 0, 0, 0], ["Cu", "4i", 0.32, 0, 0.6642], ["Cu", "4i", 0.3388, 0, 0.1727], ["Ge", "2c", 0, 0, 0.5]], "relaxed_in": "r²SCAN", "starting_structure": "a calculated one from the Alexandria database"}, "values": {"sites": {"Pd": {"Vzz_1e21_V_per_m2": 5.43, "asymmetry": 0.36, "isotope": "105Pd", "quadrupole_coupling_size_MHz": 86.7, "highest_NQR_line_MHz": 25.4}, "Cu1": {"Vzz_1e21_V_per_m2": 2.44, "asymmetry": 0.09, "Vzz_axis": "at 25° to its shortest bond (to Ge)", "isotope": "63Cu", "quadrupole_coupling_size_MHz": 13.0, "highest_NQR_line_MHz": 6.5}, "Cu2": {"Vzz_1e21_V_per_m2": -2.57, "asymmetry": 0.74, "Vzz_axis": "at 53° to its shortest bond (to Cu)", "isotope": "63Cu", "quadrupole_coupling_size_MHz": 13.7, "highest_NQR_line_MHz": 7.43}, "Ge": {"Vzz_1e21_V_per_m2": 3.08, "asymmetry": 0.96, "isotope": "73Ge", "quadrupole_coupling_size_MHz": 14.6, "highest_NQR_line_MHz": 2.24}}}, "ground_state": {"method": "r²SCAN", "program": "our DFT code", "energy_above_hull_meV_per_atom": 60, "magnetic_order": "none"}, "notes_on_the_results": {"notes": ["By Löwdin's projections, Cu1's d orbitals hold 9.77 electrons, and dxy + dx²−y² − (dxz + dyz)/2 − dz² is +0.03, with z along the axis of Vzz; Cu2's d orbitals hold 9.77 electrons, and dxy + dx²−y² − (dxz + dyz)/2 − dz² is −0.03, with z along the axis of Vzz. These counts move charge from anions to cations, so they compare only between sites with like neighbours, and to about 0.03 electron. A positive imbalance makes Vzz more positive, but uneven p orbitals, which aren't counted, often outweigh it.", "At Pd and Ge, a coarser mesh of k-points may change the gradient by up to a quarter, or by 0.04 × 10²¹ V/m² where it is small.", "Where the asymmetry is near 1, Vzz's sign and axis say little."]}, "run_times": {"this_property": ["Our DFT code, r²SCAN single point with electric field gradients, 2 runs (6 atoms): 17 s (2,496 k-points) and 39 s (5,808 k-points) on 16 vCPUs (AMD EPYC).", "Our DFT code, r²SCAN single point (6 atoms, 1,200 k-points): 45 s on 4 vCPUs (AMD EPYC).", "Together these used 18 vCPU-minutes."]}}